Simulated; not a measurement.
{"formula": "Mg3As2", "space_group": "Ia-3", "property": "point defect", "of": {"defect": "interstitial Li"}, "method": {"name": "HSE06 supercell at one k-point, with the atoms held where r²SCAN left them after a search in PBEsol, and corrected for its size", "program": "VASP 6.6.1, with our DFT code for the band gap and the permittivities, and pydefect 0.10.1 for the correction"}, "notes": ["Charges from +1 to −1 were calculated, in a supercell of 80 atoms whose images lie 12.4 Å apart. There, at one mean-value k-point, away from Γ, VASP relaxed eight defect structures with PBEsol, and then, with r²SCAN, the best at each charge that the defect held. A relaxation stops, often at its first step in the second functional, once it is predicted to gain under 4 meV more in the first or 8 meV in the second, and that gain is counted. One that runs out of steps may have up to 50 meV left. The size correction (after Kumagai and Oba) uses a static permittivity of 11.7.", "Only its likeliest places were calculated, so a lower one may have been missed. Only the nearest neighbours are listed, so longer bonds may be left out.", "A shallow level's depth isn't the hybrid's own, since the model takes its mass and permittivity from the study in r²SCAN.", "The remaining notes are on the crystal's structure and ground state.", "The gap in r²SCAN is typically 20 to 30% too narrow, by our tests."], "caution": "Some of these results are doubtful; see the notes after them.", "structure": {"cell": {"a": 12.362}, "sites": [["Mg", "48e", 0.105, 0.1357, 0.6295], ["As", "8a", 0, 0, 0], ["As", "24d", 0.2722, 0, 0.25]], "relaxed_in": "r²SCAN", "starting_structure": "a calculated one from the Materials Project"}, "values": {"host_band_gap_eV": 2.05, "stable_charges": [1, 0], "transition_levels": [{"charges": "+1/0", "above_valence_band_eV": 2.02, "below_conduction_band_eV": 0.03, "kind": "shallow donor"}]}, "ground_state": {"method": "r²SCAN", "program": "our DFT code", "energy_above_hull_meV_per_atom": 0, "magnetic_order": "none"}, "notes_on_the_results": {"notes": ["VASP then ran HSE06 on two of the defect's structures and on the perfect cell, with the atoms held. Those are the states that were stable in r²SCAN or might become so, and the hybrid hasn't tested any other charge. The valence-band top is the perfect cell's highest level, moved by r²SCAN's step from its k-point to the true top, and the gap of 2.1 eV is HSE06's by our DFT code.", "As the Fermi level rises through the gap, the defect's charge goes from +1 to 0. (+1/0) is shallow: no deeper state of its electron was found, and a hydrogen-like model with a calculated band mass of 0.34 free-electron masses binds it by roughly 0.034 eV. No negative state was found to be stable in the gap.", "Counting from the valence-band top, the study from r²SCAN's energies, in the same gap, has (+1/0) shallow, about 0.034 eV from the conduction-band bottom by a hydrogen-like model.", "At a charge of +1, it has 4 As at 2.68 to 2.72 Å and 6 Mg at 3.01 to 3.07 Å.", "In HSE06 some of the charge is in a band at a charge of 0, so that state is left out.", "These further numbers aren't settled. A state at a charge of 0 isn't counted, since some of the charge is in a band. If it is counted, then by HSE06's own states, at +1 and 0, (+1/0) lies 0.16 eV inside the conduction band. The energy of so spread an electron depends on the cell. At its one k-point, the perfect crystal's lowest empty level lies 0.45 eV above the conduction-band bottom, and the electron gains up to 0.07 eV by exchange with itself."], "on_the_method": {"known_error": "This sort of defect wasn't checked systematically, but donors' levels deeper than 0.1 eV were 0.3 eV from measured ones on average, and anion vacancies' 0.5 eV."}}, "run_times": {"this_property": ["Our DFT code, r²SCAN single point (40 atoms, 3×3×3 k-mesh): 24 s on 4 vCPUs (Intel Xeon).", "Our DFT code, HSE06 single point (40 atoms, 2×2×2 k-mesh): 64 s on 32 vCPUs (Intel Xeon).", "Our DFT code, r²SCAN single point with band energies (40 atoms, 3×3×3 k-mesh, bands at 4 k-points): 10 s on 16 vCPUs (Intel Xeon).", "Our DFT code, r²SCAN DFPT Γ-point phonons, permittivity and Born charges with their ground state (40 atoms, 3×3×3 k-mesh, further k-points of its own for the field's response): 2.6 min on 16 vCPUs (AMD EPYC).", "pydefect, finite-size charge corrections, 9 runs: 2 to 3 s each on 4 vCPUs (AMD EPYC), summing to 21 s.", "Its runs, timed or not, include those on the perfect crystal, and the semilocal search for the defect's structures."]}}